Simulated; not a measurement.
{"fragment": "Cl", "formula": "Cl", "covered_by": "PF3*, 3 in the cell, or 2.6 a nm²", "face": "NiSi(111)", "about": "Part of a network of reactions for the thermal atomic layer deposition of NiSi on itself. The slab was cut from the crystal at rev-vdW-DF2's lattice (a = 5.156, b = 3.364, c = 5.600 Å), and is 8.2 Å thick, with its lowest 57% of atoms held and Ni and Si outermost. In rev-vdW-DF2 it had the lowest surface energy, by only 1 to 3%, of 39 endings of 9 low-index faces that aren't polar, each in its smallest cell, at chemical potentials midway between those of the film's equilibria with its two neighbouring solids. In rev-vdW-DF2's tests of this slab with Cl, CO and an adatom, a finer k-mesh than the energies' moved an energy of adsorption by up to 0.01 eV (0.8%), a wider cell (where the site was the same) by 0.009 eV (0.7%), and more held layers by 0.03 eV (2.3%), where the percentages are of those energies' mean size.", "method": "Plane-wave PAW DFT in our DFT code. rev-vdW-DF2 made the structures and vibrations, from starts that learned potentials proposed, and r²SCAN+rVV10, optB88-vdW and RPBE are single points on those structures. optB88-vdW is close kin to rev-vdW-DF2, so their agreement shows little. RPBE has no dispersion, so it binds large fragments too weakly, to the slab and to each other. A star marks what is adsorbed. Energies are electronic, with no zero-point energy unless they say so. PET-MAD ran with D3 dispersion. The slab is Ni42Si48, with its lowest 51 atoms held, in a cell of 1.16 nm² by 25 Å, with a dipole correction. Its k-mesh is 2×2 shifted for structures and 3×3 shifted for energies, which are extrapolated from a Gaussian smearing of 0.2 eV. Each energy had a search for lower electronic states. rev-vdW-DF2's also tested for a magnet, and the other methods have spin only where it found one. In a bond or a structure the slab's atoms are marked (s) and the layer's (l), and z is from the slab's highest atom under the layer alone. Atoms count as bonded within 1.22 times the sum of their covalent radii plus 0.1 Å, and hollows of different stacking aren't told apart. Wavenumbers are with the slab held still, so by the reduced mass the stretch of a bond to one of its atoms is too low, by up to about half where that atom is much the lighter. The layer is held still too, so the stretch of a heavy atom's bond to one of its light atoms can be several times too low. The layer's copies are spectators, and whatever the equation names is added to them. Every structure has that same count, which stay whole on the slab but are arranged anew, and its energy is taken against the layer alone, as its own search arranged it, which needn't be the lowest way. What is added can squeeze the spectators into the rest of a small cell, which can cost more than on a wide face at this coverage. Only a metal atom that is added, bare or in a complex, may bond to spectators, and not if one of its ligands is their like. Any other bond to one counts as another species, and so as another step. Whether such a layer would form, or last at a process's temperature, isn't tested here.", "the_layer_alone_in_rev-vdW-DF2": {"copies_by_their_bonds": {"P to 1 Ni": 3}}, "known_errors": ["Against 9 binding energies of H, O and small molecules on Ru, Rh and Ir, derived from measurements, the mean absolute error was 0.33 eV (29% of the mean size) in rev-vdW-DF2, 0.49 (43%) in r²SCAN+rVV10, 0.33 (29%) in optB88-vdW and 0.29 (25%) in RPBE. In rev-vdW-DF2, all of them were too strong. RPBE's error is mostly that of NH₃ and two alkanes, which it binds too weakly or not at all. In rev-vdW-DF2, 7 differences between them of over 0.2 eV (0.61 on average) were 25% off, and 100% had the right sign. So rev-vdW-DF2 missed our pass mark (0.2 eV and 25%, with differences under 50% off and 85% right in sign). Trends between faces are barely tested. No measured case had a halogen, a precursor or a large ligand, or was on Mo or a compound.", "That check is of clean faces. Among spectators only two values were checked, water's binding among O on Ru and CO's barrier to burning among O on Rh (with 0.44 of a layer, against the measured 0.5), and the mean absolute error was 0.18 eV (20% of the mean size) in rev-vdW-DF2, 0.33 (37%) in r²SCAN+rVV10, 0.18 (21%) in optB88-vdW and 0.27 (30%) in RPBE. These are too few for a pass.", "A lower arrangement may exist. A fragment that is no step's reactant has seldom had such a start.", "Of 161 random states and tops on covered faces, a search twice as long from another seed found one lower by over 0.1 eV for 29 (18%), by 1.12 eV at most, and only a higher one for 25. It found one for 1 of the 2 that had none.", "In 14 random cases with no spin in the narrower cells, VASP's r²SCAN+rVV10 gave the saddles' heights over their two ends within 0.008 eV of this program's on average (1.0% of their mean size), and 0.04 eV at worst."], "search": "The learned potential PET-MAD relaxed 62 starts, and then 32 changes to the lowest. Another learned potential relaxed the lowest again. DFT relaxed 5 of the proposed structures.", "reaction": "Cl(g) → Cl*", "its_energy_eV": {"covered": {"rev-vdW-DF2": -3.91, "r²SCAN+rVV10": -4.08, "optB88-vdW": -3.91, "RPBE": -3.38, "range": "0.70 eV, 18% of their mean size (0.17 eV without RPBE)", "signs": "agree"}, "clean": {"rev-vdW-DF2": -3.84, "r²SCAN+rVV10": -3.98, "optB88-vdW": -3.82, "RPBE": -3.45}}, "rise_from_the_clean_face_eV": {"rev-vdW-DF2": -0.08, "r²SCAN+rVV10": -0.11, "optB88-vdW": -0.09, "RPBE": 0.07, "range": "0.18 eV, of values near zero (0.03 eV without RPBE)", "signs": "differ, but only by RPBE's"}, "in_rev-vdW-DF2": {"bonded": "Cl to 1 Si", "bonded_on_the_clean_face": "Cl to 1 Si", "bonds_to_the_slab_Å": {"Cl1–Si(s)": [2.12]}, "bader_charge_e": -0.73, "work_function_eV": {"the_layer_alone": 5.04, "with_it": 5.11}, "to_the_nearest_spectators_Å": ["Cl1–P(l) 3.32", "Cl1–F(l) 3.40", "Cl1–F(l) 3.88"], "structure_Å": "Cl1 0.00 0.00 2.02; Si(s) 0.64 -0.47 0.05; P(l) 1.45 -2.99 2.09; F(l) -2.97 1.45 2.81; F(l) 3.14 2.13 2.80"}, "run_times": ["a search for a fragment's layers with the learned potential PET-MAD (126 atoms): 3,081 s on 16 vCPUs (AMD EPYC).", "anneals by molecular dynamics, and relaxations with a learned potential, and not DFT (102 atoms): 28 s on one shared H100.", "relaxations with a learned potential, and not DFT, 2 runs (102 to 103 atoms): 1 to 2 s each on one shared H100.", "rev-vdW-DF2 relaxation of a slab in our DFT code, 9 runs (102 to 103 atoms): 58 to 280 s each on 16 vCPUs (AMD EPYC, Intel Xeon).", "rev-vdW-DF2 single point on a slab in our DFT code, with a search for lower electronic states, 3 runs (102 to 103 atoms): 101 to 438 s each on 16 vCPUs (AMD EPYC, Intel Xeon).", "a search for a fragment's poses with the learned potential PET-MAD (91 atoms): 114 s on 16 vCPUs (AMD EPYC).", "a search for a fragment's poses among spectators with the learned potential PET-MAD (103 atoms): 290 s on 16 vCPUs (Intel Xeon).", "r²SCAN+rVV10 single point on a slab in our DFT code, with a search for lower electronic states, 2 runs (102 to 103 atoms): 151 to 225 s each on 16 vCPUs (AMD EPYC).", "optB88-vdW single point on a slab in our DFT code, with a search for lower electronic states, 2 runs (102 to 103 atoms): 63 to 98 s each on 16 vCPUs (AMD EPYC, Intel Xeon).", "RPBE single point on a slab in our DFT code, with a search for lower electronic states, 2 runs (102 to 103 atoms): 50 to 51 s each on 16 vCPUs (AMD EPYC, Intel Xeon).", "rev-vdW-DF2 force constants of an adsorbate by finite differences in our DFT code (103 atoms): 161 s on 16 vCPUs (AMD EPYC)."]}